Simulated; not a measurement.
{"material": "amorphous Al₆₉Si₃₁ oxynitride with 32% N", "nominal_atomic_percent": {"Al": 28.43, "N": 18.81, "O": 39.98, "Si": 12.77}, "how_its_cells_were_made": "The learned potential PET-MAD-S 1.6 cooled 6 melts of about 102 atoms (starting temperature 3900 to 4200 K) at 85 to 93 K/ps, with its pressure corrected to DFT's, to 45% of their starting temperature, and then to 300 K in a few ps. VASP, in r²SCAN+rVV10 without spin, then relaxed each glass's atoms and volume at 0 K. Springs kept the hot anions from pairing. So fast a quench leaves more disorder than a real glass has, and the composition may really crystallise or unmix.", "cell": "Number 5 of 6. One cell's values scatter about the glass's.", "atoms_in_the_cell": {"Al": 29, "N": 19, "O": 41, "Si": 13}, "structure": {"method": "A learned potential's quench, last relaxed in r²SCAN+rVV10 by our DFT code.", "cubic_cell_side_angstrom": 10.606, "positions_angstrom": {"Al": [[3.59, 7.99, 7.48], [5.58, 2.48, 8.35], [1.34, 5.78, 6.82], [3.53, 3.79, 6.76], [6.0, 4.6, 5.53], [4.24, 7.34, 9.92], [6.3, 1.97, 5.59], [2.88, 1.77, 10.1], [4.67, 10.19, 8.99], [8.08, 8.78, 5.34], [5.15, 4.52, 0.23], [9.75, 8.15, 8.13], [10.26, 10.54, 6.79], [9.33, 2.18, 1.13], [9.67, 1.19, 9.18], [6.77, 8.14, 8.35], [0.97, 5.01, 1.52], [1.17, 7.17, 9.57], [9.06, 8.27, 0.07], [4.54, 8.35, 3.31], [9.04, 8.61, 2.81], [2.22, 2.96, 4.61], [5.31, 9.71, 5.93], [2.61, 4.53, 9.79], [10.34, 5.14, 8.91], [0.65, 10.24, 0.96], [6.76, 3.85, 2.68], [3.34, 9.74, 1.13], [2.61, 0.3, 6.58]], "N": [[3.42, 3.24, 0.38], [4.2, 10.08, 2.65], [4.02, 9.79, 7.28], [1.05, 5.39, 10.31], [3.01, 7.21, 3.54], [9.0, 10.43, 8.22], [6.15, 3.56, 9.64], [8.17, 9.83, 3.84], [5.29, 3.32, 6.67], [0.28, 6.67, 8.05], [0.53, 8.67, 3.83], [9.04, 1.87, 2.94], [2.39, 2.31, 6.5], [9.74, 8.7, 6.31], [3.46, 2.27, 3.38], [2.48, 0.08, 4.77], [8.85, 7.32, 4.27], [6.94, 9.24, 6.73], [8.28, 7.71, 9.15]], "O": [[6.43, 9.9, 9.07], [6.58, 1.28, 7.48], [3.91, 5.73, 10.44], [4.35, 9.08, 10.41], [2.38, 4.48, 2.49], [2.87, 6.91, 6.31], [1.93, 8.64, 1.45], [0.96, 0.36, 2.55], [0.55, 6.32, 5.33], [10.45, 3.6, 1.77], [2.63, 4.66, 5.35], [2.34, 0.26, 0.21], [0.55, 6.53, 2.26], [8.15, 7.55, 1.52], [1.72, 2.68, 9.12], [4.31, 1.33, 9.09], [0.46, 4.22, 7.44], [5.53, 7.62, 2.08], [8.49, 2.18, 10.04], [8.83, 4.62, 9.53], [10.42, 1.03, 0.18], [10.34, 0.43, 4.97], [7.12, 5.65, 3.01], [0.09, 8.54, 9.88], [1.25, 10.25, 7.37], [9.14, 4.51, 3.88], [7.96, 1.38, 5.42], [10.4, 1.78, 7.64], [9.71, 9.36, 1.35], [5.13, 4.02, 2.01], [2.93, 4.81, 8.03], [5.15, 7.44, 8.37], [6.44, 3.3, 4.31], [7.79, 3.52, 1.26], [0.55, 3.0, 4.36], [6.44, 5.79, 0.46], [4.84, 5.68, 4.89], [5.19, 8.39, 4.89], [2.74, 7.67, 9.01], [7.47, 5.49, 5.7], [5.11, 0.69, 5.02]], "Si": [[7.71, 3.67, 10.17], [3.33, 6.19, 4.85], [1.0, 10.36, 4.02], [8.24, 5.77, 4.31], [9.98, 3.24, 3.35], [8.76, 0.74, 4.17], [1.11, 2.72, 7.59], [1.56, 7.68, 2.78], [3.54, 3.41, 2.09], [3.81, 0.63, 3.8], [7.39, 10.5, 7.83], [6.76, 6.7, 1.72], [10.38, 7.69, 5.09]]}}, "density": {"method": "The volume that VASP's r²SCAN+rVV10 gave after the learned potential's quench.", "known_error": "It was 4% from the measured density (root mean square) in 45 oxide glasses and dense films.", "g_per_cm3": 2.88}, "thermal_conductivity": {"method": "Calculated by the harmonic theory of Allen and Feldman, in r²SCAN+rVV10 without spin, by our plane-wave PAW DFT code. That relaxed the cell's atoms again at its volume, to 0.003 eV/Å, and found its force constants by perturbation theory, at 500 eV and Γ. They were interpolated to 4×4×4 wavevectors, with the long-ranged forces of the Born charges. A mode's diffusivity sums its couplings to the others by the heat flux, and we gave that sum's delta function a Gaussian's standard deviation of 1.6 meV, which is four spacings of the lower half of the modes. The modes have Bose–Einstein statistics, and the structure is frozen at every temperature. Anharmonicity, the long free paths of sound waves, any electrons' heat and a film's interfaces are left out.", "known_error": "It usually reads low, and it failed its check on films. For about 55 bulk oxide glasses at room temperature, it gave a median 0.8 of the measured value, and 0.65 to 1.1 for eight in ten. About a quarter of those were measured as diffusivities, which we multiplied by our own heat capacities. For 19 oxide and nitride films the median was 0.8 too, but that range was 0.5 to 1.6, and it predicted the changes between one laboratory's films no better than assuming none. In–Zn and In–Ga–Zn oxides read 0.45 to 0.75, and no oxide of Hf or Zr could be checked. Other temperatures are nearly unchecked, and the cold values can be much lower still, as Si₃N₄'s was at 100 K.", "at_300_k_w_per_m_k": 1.23, "along_x_y_and_z_at_300_k_w_per_m_k": [1.21, 1.26, 1.23], "by_temperature_w_per_m_k": {"100 K": 0.486, "150 K": 0.759, "200 K": 0.965, "250 K": 1.12, "300 K": 1.23, "400 K": 1.39, "500 K": 1.47, "600 K": 1.53}}, "dielectric_response": {"method": "Perturbation theory in r²SCAN+rVV10 by our DFT code, on a shifted 2×2×2 mesh, with the ions' part from the harmonic modes at Γ. One soft mode can dominate that part in a cell.", "known_error": "These weren't themselves checked against measurements. In 356 oxide cells both constants were a median 2% above those of a method in VASP, whose static constant erred by about 25% against measured oxides. That one was 1.6 to 1.8 times too high for five of nine films with much La or Zr, and only 0.4 to 0.6 of the four highest measured constants, those of Nb₂O₅, SrTa₂O₆, LaLuO₃ and a bismuth borate.", "electronic_dielectric_constant": 3.03, "static_dielectric_constant": 8.3, "mean_born_charges_e": {"Al": 2.69, "N": -2.18, "O": -1.89, "Si": 3.15}}, "run_times": ["r²SCAN+rVV10 relaxation, perturbation theory with a field and Allen–Feldman sums in our DFT code (102 atoms): 339 s on 16 vCPUs (AMD EPYC)."]}